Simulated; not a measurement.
{"formula": "SrAl2Se4", "space_group": "Cccm", "property": "point defect", "of": {"defect": "Br on Se's site", "site": ["Se", "8l", 0.2365, 0.9167, 0]}, "method": {"name": "r²SCAN+rVV10 supercell at one k-point, searched from several starting structures in PBEsol, corrected for its size, and set against HSE06's band edges", "program": "VASP 6.6.1, with our DFT code for the band edges and the permittivity, and pydefect 0.10.1 for the correction"}, "notes": ["Charges from +1 to −3 were calculated, in a supercell of 56 atoms whose images lie 12.4 Å apart. There, at one mean-value k-point, away from Γ, VASP relaxed 20 defect structures with PBEsol, and then, with r²SCAN+rVV10, the best at each charge that the defect held. A relaxation stops, often at its first step in the second functional, once it is predicted to gain under 4 meV more in the first or 8 meV in the second, and that gain is counted. One that runs out of steps may have up to 50 meV left. The size correction (after Kumagai and Oba) uses a static permittivity of 7.9 to 9.6 by axis. Of two sites it is on the one that is lowest at a charge of +1, by 0.00 eV in PBEsol. Its other charges were started only there, and on another site its levels may differ.", "The remaining notes are on the crystal's structure and ground state.", "The gap in r²SCAN+rVV10 is typically 20 to 30% too narrow, by our tests."], "caution": "Some of these results are doubtful; see the notes after them.", "structure": {"cell": {"a": 6.204, "b": 10.927, "c": 10.959}, "sites": [["Sr", "4a", 0, 0, 0.25], ["Al", "8l", 0.001, 0.2591, 0], ["Se", "8k", 0.25, 0.25, 0.1672], ["Se", "8l", 0.2365, 0.9167, 0]], "relaxed_in": "r²SCAN+rVV10", "starting_structure": "a calculated one from the Materials Project"}, "values": {"host_band_gap_eV": 4.1, "stable_charges": [1, -1], "further_charges_may_be_stable": true, "transition_levels": [{"charges": "+1/-1", "above_valence_band_eV": 3.0, "below_conduction_band_eV": 1.09}], "formation_energy_with_fermi_level_at_valence_band_top_eV": {"+1": -1.16, "0": 2.08, "-1": 4.85}, "formation_energy_with_fermi_level_in_mid_gap_eV": 0.89, "growth_for_these_energies": {"favours_the_defect": "most", "chemical_potentials_from_elements_at_0_K_eV": {"Br": -1.82, "Se": -1.66}, "in_equilibrium_with": ["elemental Al", "solid Al₂Se₃ (structure by analogy)", "solid SrBr₂ from the Materials Project"]}, "capture_of_a_carrier": {"charge_before": -1, "captures": "hole", "zero_phonon_line_eV": 2.77, "relaxation_energy_eV": 1.44, "mean_phonon_energy_meV": 23, "huang_rhys_factor": 63.0, "classical_barrier_to_nonradiative_capture_eV": 0.3, "emission_peak_if_radiative_eV": 1.32, "emission_width_at_300_K_eV": 0.66}}, "ground_state": {"method": "r²SCAN+rVV10", "program": "our DFT code", "energy_above_hull_meV_per_atom": 0, "magnetic_order": "none"}, "notes_on_the_results": {"notes": ["Aligned by the mean electrostatic potential, HSE06's valence-band top lies 0.32 eV below r²SCAN+rVV10's, and its conduction-band bottom 0.16 eV above r²SCAN+rVV10's, whose gap is 3.62 eV with the supercell's settings. Unless it is said below, a deep level stays put while those edges move, so its depth changes by that edge's shift.", "The level (+1/−1) takes more than one electron at once (negative U), and there the charge 0 lies 0.24 eV higher.", "At a charge of +1, it has 2 Al at 2.47 to 2.58 Å and 2 Sr at 3.43 Å, where Se had 2 Al at 2.38 to 2.42 Å and 2 Sr at 3.24 Å. At a charge of −1, it has 2 Al at 2.48 to 2.93 Å and 2 Sr at 3.32 Å, where Se had 2 Al at 2.38 to 2.42 Å and 2 Sr at 3.24 Å (of which 1 Al is now 3.54 Å away), and lies 0.9 Å off the site, and one Se atom has moved 0.8 Å away from the defect's site. At a charge of −2, with one unpaired electron and 62% of the atoms' spin on two Al and two Se, it has 2 Al at 2.58 to 2.84 Å and 2 Sr at 3.22 to 3.37 Å, where Se had 2 Al at 2.38 to 2.42 Å and 2 Sr at 3.24 Å (of which 1 Al is now 3.49 Å away), and lies 0.9 Å off the site, and one Se atom has moved 0.9 Å away from the defect's site.", "At a charge of −1 the defect can capture a hole from the valence-band top, which frees 2.77 eV. The atoms then move, by 13.9 amu^½ Å in mass-weighted distance, and give 1.44 eV to phonons, so the emission peaks at 1.32 eV. Of that relaxation, 0.12 eV is the correction for the cell's size, mostly for the ions' polarisation beyond it. The motion and its forces are only those within the cell. By the forces that set off that motion, the phonons' mean energy is 23 meV, and so the Huang–Rhys factor is 63. That makes the band 0.43 eV wide at half its height in the cold, and 0.66 eV at 300 K. The two states' parabolas cross 0.30 eV up, which is the classical barrier to capture without light. Any error in HSE06's gap passes into these energies. This capture is at the level (0/−1), 2.77 eV above the valence-band top and 1.33 eV below the conduction-band bottom. That isn't among the levels above, since the state at a charge of 0 misses being stable by 0.24 eV where it comes nearest. In that state, with one unpaired electron and 52% of the atoms' spin on two Al, it has 1 Al at 2.37 Å and 2 Sr at 3.30 Å, where Se had 2 Al at 2.38 to 2.42 Å and 2 Sr at 3.24 Å (of which 1 Al is now 3.77 Å away), and one Al atom has moved 1.2 Å away from the defect's site. Stiff modes rule the phonons' mean energy, so the Huang–Rhys factor is a lower bound. In our tests in GaN, this method's emission peaks were 0.15 to 0.9 eV too low.", "At a charge of −2 the last electron lies on the host, is repelled by the defect, and is bound by less than the conduction-band bottom moves from r²SCAN to HSE06, so that charge isn't counted. Whether a charge more negative than −1 is stable isn't known, since that turns on an energy that this method can't give.", "These numbers aren't settled, and are only for information. With the Fermi level at the valence-band top, the formation energy came out at 8.93 eV at a charge of −2 and 13.22 eV at −3. Counted from the valence-band top, the runs put the level (−1/−2) at 4.08 eV.", "Br₂ is taken as no richer than at 1000 K and 1 bar, and all else is at 0 K. With the Fermi level less than 1.16 eV above the valence-band top its energy is below zero, so it would form until it had pushed the Fermi level back.", "Only the nearest neighbours are listed, so longer bonds may be left out. HSE06 often makes so wide a gap too narrow, by a few tenths of an eV or, in the widest, by over 2 eV, so levels may lie further from one edge or both than is given, and one just inside the true gap may be missed. The edges' error also passes into the formation energies of charged states, and of those with a shallow or localised carrier."], "on_the_method": {"known_error": "Twenty donors' levels were 0.15 eV from measured ones on average, but the seven deeper than 0.1 eV were 0.4 off and the worst 1.4; formation energies were 0.5 eV off for Schottky and Frenkel pairs, nearly all in halides, and a like calculation of neutral oxygen vacancies was 0.8 eV off."}}, "run_times": {"this_property": ["Our DFT code, r²SCAN single point, 2 runs (14 atoms): 10 s (32 k-points) and 17 s (108 k-points) on 4 vCPUs (AMD EPYC).", "Our DFT code, r²SCAN single point with band energies (14 atoms, 32 k-points, bands at 57 k-points): 11 s on 16 vCPUs (AMD EPYC).", "Our DFT code, r²SCAN single point with band energies (14 atoms, 32 k-points, bands at 26 k-points): 15 s on 4 vCPUs (AMD EPYC).", "Our DFT code, HSE06 single point with band energies (14 atoms, 18 k-points, bands at 5 k-points): 47 s on 16 vCPUs (AMD EPYC).", "Our DFT code, r²SCAN single point with band energies (14 atoms, 75 k-points, bands at 4 k-points): 9 s on 4 vCPUs (AMD EPYC).", "Our DFT code, r²SCAN DFPT Γ-point phonons, permittivity and Born charges with their ground state (14 atoms, 32 k-points, further k-points of its own for the field's response): 22 s on 16 vCPUs (AMD EPYC).", "pydefect, finite-size charge corrections, 22 runs: 1 to 3 s each on 4 vCPUs (AMD EPYC), summing to 47 s.", "Its runs, timed or not, include those on the perfect crystal, and any on an element, but not those behind its hull of competing phases."]}}